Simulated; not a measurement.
{"formula": "ZnInGaSe2S2", "space_group": "P1", "property": "Seebeck coefficient against doping and temperature", "of": {"carriers": "holes"}, "method": {"name": "Boltzmann equation at a constant relaxation time, on r²SCAN's bands with spin–orbit coupling", "program": "The DFT code and BoltzTraP2 26.3.1", "known_error": "In our only tests with gaps over 1 eV in r²SCAN, on three oxides and TiCoSb, whose gaps reach 2.2 eV, it fell short of all 14 measured coefficients, typically by a third."}, "notes": ["BoltzTraP2 interpolated the bands from 412 k-points that symmetry leaves distinct, and misses further points near the edges by about 1 meV.", "Each mass is that of one parabolic band with as many holes and the same conductivity or Seebeck coefficient.", "The values without an axis are for grains of all orientations side by side. In so low a symmetry the axes are the conductivity's principal ones, which are found anew at each doping and temperature.", "While one sign of carrier conducts, the coefficient depends on how the relaxation time changes with energy, and not on its length. The second set of values has scattering in proportion to the density of states, which in doped crystals missed measurements by more, nearly always falling short, and sometimes had the wrong sign.", "Doping only moves the Fermi level in the static crystal's bands, which is crude at 10²¹ per cm³. Phonon drag and polarons are left out, and whether the crystal can be so doped or so heated isn't calculated.", "The remaining notes are on the crystal's structure and ground state.", "The gap in r²SCAN is typically 20 to 30% too narrow, by our tests."], "caution": "Some of these results are doubtful; see the notes after them.", "values": {"net_doping_per_cm3": [1e+18, 1e+19, 1e+20, 1e+21], "seebeck_coefficient_microvolt_per_K": {"300 K": [556, 362, 189, 73], "600 K": [685, 488, 296, 136], "900 K": [754, 556, 360, 180]}, "seebeck_coefficient_with_scattering_by_density_of_states_microvolt_per_K": {"300 K": [447, 255, 100, 16], "600 K": [580, 383, 196, 53], "900 K": [658, 460, 266, 101]}, "seebeck_coefficient_by_axis_microvolt_per_K": {"best conducting": {"300 K": [548, 354, 179, 64], "600 K": [671, 473, 281, 124], "900 K": [738, 540, 344, 166]}, "second": {"300 K": [573, 379, 206, 78], "600 K": [701, 503, 310, 142], "900 K": [766, 568, 372, 189]}, "third": {"300 K": [603, 409, 243, 109], "600 K": [751, 554, 359, 177], "900 K": [807, 609, 412, 219]}}, "conductivity_over_relaxation_time_1e18_per_ohm_m_s": {"300 K": [0.031, 0.3, 2.7, 20], "600 K": [0.022, 0.22, 2.1, 17], "900 K": [0.017, 0.17, 1.6, 14]}, "conductivity_over_relaxation_time_by_axis_1e18_per_ohm_m_s": {"best conducting": {"300 K": [0.069, 0.68, 6.0, 38], "600 K": [0.045, 0.45, 4.3, 32], "900 K": [0.032, 0.32, 3.1, 26]}, "second": {"300 K": [0.017, 0.17, 1.6, 14], "600 K": [0.014, 0.14, 1.4, 12], "900 K": [0.011, 0.11, 1.1, 10]}, "third": {"300 K": [0.0059, 0.058, 0.59, 7.9], "600 K": [0.0069, 0.069, 0.7, 7.5], "900 K": [0.007, 0.07, 0.7, 7.0]}}, "fermi_level_below_the_valence_band_top_eV": {"300 K": [-0.1, -0.03, 0.04, 0.16], "600 K": [-0.27, -0.15, -0.03, 0.13], "900 K": [-0.48, -0.3, -0.12, 0.08]}, "conductivity_mass_in_electron_masses": {"300 K": [0.92, 0.93, 1.0, 1.4], "600 K": [1.3, 1.3, 1.3, 1.7], "900 K": [1.7, 1.7, 1.7, 2.0]}, "seebeck_mass_in_electron_masses": {"300 K": [1.6, 1.7, 1.9, 2.5], "600 K": [2.2, 2.2, 2.3, 2.7], "900 K": [2.5, 2.5, 2.5, 2.7]}, "highest_power_factor_over_relaxation_time_1e10_W_per_m_K2_s": {"300 K": 12, "600 K": 31, "900 K": 46}, "doping_at_that_power_factor_per_cm3": {"300 K": 4e+20, "600 K": 9e+20, "900 K": 1e+21}, "seebeck_coefficient_at_that_power_factor_microvolt_per_K": {"300 K": 108, "600 K": 142, "900 K": 180}, "gap_of_these_bands_eV": 1.97}, "structure": {"cell": {"a": 5.618, "b": 5.656, "c": 6.658, "alpha": 114.23, "beta": 114.97, "gamma": 89.98}, "sites": [["Zn", "1a", 0, 0, 0], ["In", "1a", 0.5018, 0.4853, 0.0034], ["Ga", "1a", 0.7405, 0.2395, 0.5017], ["Se", "1a", 0.105, 0.6187, 0.7214], ["Se", "1a", 0.908, 0.8835, 0.2814], ["S", "1a", 0.3744, 0.3546, 0.2646], ["S", "1a", 0.631, 0.1053, 0.7386]], "relaxed_in": "r²SCAN", "starting_structure": "a calculated one from the Open Quantum Materials Database"}, "ground_state": {"method": "r²SCAN", "program": "dft", "energy_above_hull_meV_per_atom": 18, "magnetic_order": "none"}, "notes_on_the_results": {"notes": ["The bands have a gap of 1.97 eV, against a gap of 2.03 eV without spin–orbit coupling.", "Within 0.3 eV of their top, the valence bands have maxima at Γ (one valley) and at Γ (one valley, 0.10 eV lower).", "The highest power factor is sought among the dopings of 10¹⁷ to 10²¹ per cm³ that give the coefficient the carriers' own sign, and leave the Fermi level within 0.5 eV of the gap. At 900 K it is still rising at one of those limits."]}, "run_times": {"this_property": ["r²SCAN+SOC single point with band energies, 3 runs (7 atoms, 4×4×4 k-mesh): from 24 s (bands at 65 k-points) to 52 s (bands at 234 k-points) on 16 vCPUs (Intel Xeon), summing to 2.0 min.", "BoltzTraP2, band interpolation and Boltzmann transport (7 atoms, 10 bands, 412 irreducible k-points): 11 s on 4 vCPUs (AMD EPYC).", "BoltzTraP2, band interpolation and search for valleys (7 atoms, 10 bands, 412 irreducible k-points): 8 s on 4 vCPUs (AMD EPYC).", "Together these used 34 vCPU-minutes."]}}